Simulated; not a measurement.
{"conductor": "Os (hcp)", "space_group": "P6_3/mmc (194)", "shape": "a free-standing wire along [0001]", "atoms_in_the_bare_cut's_repeat": "Os13", "nominal_diameter_nm_at_r²SCAN's_lattice": 0.73, "series": ["The wires of Os (hcp) along [0001]", "Conductors' bare wires of about 0.8 nm in diameter"], "about": "The ballistic conductance counts the channels that are open along the current, with the atoms at rest. It's the most that this perfect periodic structure could pass, with ideal contacts, and isn't a resistivity: a real line conducts far less once it's longer than a mean free path, and roughness can scatter its surface's states most.", "method": "Plane-wave PAW DFT in VASP, in r²SCAN, PBEsol, RPBE and PBEsol+SOC, at 450 eV, with the datasets Os, about 11 Å of vacuum and no dipole correction. The structure is r²SCAN's, and in PBEsol and RPBE it's scaled evenly to that method's own bulk volume, without being relaxed again. PBEsol+SOC adds spin–orbit coupling to PBEsol's converged potential, without further self-consistency. The self-consistent run, which gives the work function, has a Gaussian smearing of 0.06 eV, and k-points that span 60 Å or more. In its fixed potential we took the bands and their slopes at 45 k-points in r²SCAN, on a mesh that is 3 times as fine near the Fermi level. Our own script then continued each level linearly across its cell of that mesh, found the chemical potential at 300 K, and averaged the number of open channels over the electrons' energies. The bulk's values are calculated likewise, along the same direction. The nominal diameter and cross-section are those of a cylinder that holds the conductor's atoms at the bulk's mean volume for an atom. The excess energy is at 0 K, over as much of the bulk crystal as its atoms make. 1 fΩ m² is 10⁻¹⁵ Ω m², and one quantum is 77.5 µS.", "structure_found_by": "Of the round cuts of about this diameter through the crystal, we took the one that breaks the fewest bonds for its girth, by a count of bonds and not by DFT. It keeps r²SCAN's bulk lattice along its axis, in the shortest repeat. PBEsol relaxed all its atoms, both as cut and from a shaken start with no symmetry. The shaken one ended 0.165 eV lower, and r²SCAN then relaxed that. Longer repeats and other packings weren't searched, so it needn't be the lowest form, and a real wire might reconstruct or break up. r²SCAN's relaxation has 0.1 eV of smearing, and k-points that span 40 Å or more. With those it also tried a start with parallel moments and one with mixed signs, and larger moments where a start didn't settle. The cell is 0.150 eV lower with moments, so it was relaxed again with them, and the other methods start from those. Each method's final run also started from larger moments, whose state is taken, with no further relaxation, if it's over 3 meV lower. r²SCAN was also searched again with its final run's settings, from parallel and mixed moments, and the lowest settled state is taken if it's over 3 meV lower, in that method alone and with no further relaxation. Another magnetic order may be lower still.", "tests": "Our sums gave free electrons' exact conductance within 1% in one, two and three dimensions, but they can miscount at a node or a small gap, usually upwards, unless the mesh there is very fine. Several metals' bulk conductances are within about 1% of those that a second code, our DFT code, gave by another method, and CoSi's and CuAl2's within 3%. A finer mesh moved most tested bulks' by at most about 1%. In six wires, of Cu, Ru, Mo, NiAl, CoSi and NbAs, a cutoff of 600 eV, 5 Å more vacuum or denser k-points in the self-consistent run moved r²SCAN's conductance by at most 1.3%, its excess energy by 0.2% and its work function by 0.09 eV (2%). Two other settings matter more. ", "lab_check": "The conductance hasn't been checked against measurements. The work functions missed our check, on 24 clean faces of ten elements, in films of 1.5 nm or more, against Derry, Kern and Worth's recommended values (as arXiv:1902.07811 quotes them). On average r²SCAN's were 0.28 eV (5.9%) off, PBEsol's 0.20 eV (4.2%) and RPBE's 0.41 eV (8.7%), mostly too low, where our mark was 5%. Their changes between faces were 38 to 43% off, against a mark of 35%, though about 89% had the right sign.", "doubts": ["Some of these results are doubtful; see the notes after them."], "results": {"r²SCAN": {"ballistic_conductance_along": {"[0001]": {"in_quanta_of_2e2_over_h": 5.51, "per_area_of_the_cross_section_per_fOhm_m2": 1.01, "the_bulk's_per_fOhm_m2": 1.44, "over_the_bulk's": 0.702, "quanta_with_the_chemical_potential_shifted_by_eV": {"-0.2": 4.7, "-0.1": 5.28, "+0.1": 6.33, "+0.2": 7.25}, "percent_in_the_up_spin": 81, "conductivity_over_the_bulk's_if_all_states_had_one_lifetime": 0.35}}, "density_of_states_at_the_chemical_potential_per_eV_and_atom_of_the_conductor": 0.641, "the_bulk's_density_of_states": 0.577, "work_function_eV": 4.73, "excess_energy_eV_per_atom": 2.013, "excess_energy_per_nominal_surface_J_m2": 4.21, "moments_in_the_atoms'_spheres_muB": {"least": 0.07, "most": 0.86, "sum": 5.6}}, "PBEsol": {"lengths_scaled_by": 0.9967, "ballistic_conductance_along": {"[0001]": {"in_quanta_of_2e2_over_h": 9.41, "per_area_of_the_cross_section_per_fOhm_m2": 1.74, "the_bulk's_per_fOhm_m2": 1.45, "over_the_bulk's": 1.2, "quanta_with_the_chemical_potential_shifted_by_eV": {"-0.2": 8.45, "-0.1": 9.1, "+0.1": 8.32, "+0.2": 7.91}, "conductivity_over_the_bulk's_if_all_states_had_one_lifetime": 0.425}}, "density_of_states_at_the_chemical_potential_per_eV_and_atom_of_the_conductor": 1.78, "the_bulk's_density_of_states": 0.59, "work_function_eV": 4.78, "excess_energy_eV_per_atom": 2.11, "excess_energy_per_nominal_surface_J_m2": 4.44, "moments_in_the_atoms'_spheres_muB": "none"}, "RPBE": {"lengths_scaled_by": 1.0085, "ballistic_conductance_along": {"[0001]": {"in_quanta_of_2e2_over_h": 9.23, "per_area_of_the_cross_section_per_fOhm_m2": 1.66, "the_bulk's_per_fOhm_m2": 1.41, "over_the_bulk's": 1.18, "quanta_with_the_chemical_potential_shifted_by_eV": {"-0.2": 7.77, "-0.1": 8.75, "+0.1": 7.91, "+0.2": 7.91}, "percent_in_the_up_spin": 46, "conductivity_over_the_bulk's_if_all_states_had_one_lifetime": 0.425}}, "density_of_states_at_the_chemical_potential_per_eV_and_atom_of_the_conductor": 1.82, "the_bulk's_density_of_states": 0.629, "work_function_eV": 4.56, "excess_energy_eV_per_atom": 1.786, "excess_energy_per_nominal_surface_J_m2": 3.67, "moments_in_the_atoms'_spheres_muB": {"least": -0.01, "most": 0.06, "sum": 0.23}}, "PBEsol+SOC": {"lengths_scaled_by": 0.9967, "ballistic_conductance_along": {"[0001]": {"in_quanta_of_2e2_over_h": 6.45, "per_area_of_the_cross_section_per_fOhm_m2": 1.19, "the_bulk's_per_fOhm_m2": 1.39, "over_the_bulk's": 0.854, "quanta_with_the_chemical_potential_shifted_by_eV": {"-0.2": 6.14, "-0.1": 7.36, "+0.1": 5.48, "+0.2": 5.69}, "conductivity_over_the_bulk's_if_all_states_had_one_lifetime": 0.248}}, "density_of_states_at_the_chemical_potential_per_eV_and_atom_of_the_conductor": 1.72, "the_bulk's_density_of_states": 0.603}}, "agreement_on_the_conductance_per_area": {"[0001]": {"range_across_methods_as_percent_of_their_mean": 52, "it_is": "above the bulk's in some methods, and below it in others"}}, "inside_the_wire": {"about": "In r²SCAN. The shares of the conductance along [0001] weigh each state by its projections on the atoms' spheres, which favour d orbitals.", "a_bond_joins_atoms_of_the_ideal_cut_within_A": 3.21, "percent_of_the_bulk's_bonds_lost": 35, "mean_change_in_a_bond's_length_percent": -2.5, "widest_distance_across_between_nuclei_A": 5.5, "percent_of_atoms_that_lost_a_bond": 92, "percent_of_the_conductance_on_those": 94}, "structure_in_r²SCAN": {"repeat_A": [[4.3192, 0.0, 0.0]], "currents'_directions": {"[0001]": [1.0, 0.0, 0.0]}, "atoms_A": [["Os", 1.076, 4.325, 7.477], ["Os", 3.235, 2.959, 6.586], ["Os", 3.238, 5.781, 6.74], ["Os", 3.234, 4.237, 9.106], ["Os", 1.076, 2.93, 5.302], ["Os", 1.078, 5.5, 5.129], ["Os", 3.237, 4.527, 4.502], ["Os", 1.077, 1.704, 7.634], ["Os", 1.078, 6.907, 7.358], ["Os", 1.075, 3.138, 9.774], ["Os", 1.075, 5.77, 9.669], ["Os", 3.236, 1.648, 8.792], ["Os", 3.235, 6.803, 9.14]], "their_moments_muB": [0.12, 0.09, 0.09, 0.09, 0.84, 0.07, 0.81, 0.07, 0.84, 0.84, 0.07, 0.82, 0.82]}, "notes_on_the_results": {"doubts": ["It has moments in r²SCAN, unlike the bulk in these runs. r²SCAN tends to overestimate a metal's moments, so they may be too large or spurious.", "The methods differ by over half on the largest moment, which is part of their spread.", "In r²SCAN a start from larger moments didn't settle or gave no result."]}, "run_times": ["r²SCAN relaxation of a bulk crystal, in VASP, 2 runs (2 atoms): 18 to 80 s each on 16 vCPUs (AMD EPYC, Intel Xeon).", "r²SCAN bands of a bulk crystal, in VASP (2 atoms): 145 s on 16 vCPUs (AMD EPYC).", "PBEsol relaxation of a bulk crystal, in VASP, 2 runs (2 atoms): 9 to 31 s each on 16 vCPUs (AMD EPYC, Intel Xeon).", "PBEsol bands of a bulk crystal, in VASP (2 atoms): 44 s on 16 vCPUs (Intel Xeon).", "RPBE relaxation of a bulk crystal, in VASP, 2 runs (2 atoms): 13 to 30 s each on 16 vCPUs (AMD EPYC, Intel Xeon).", "RPBE bands of a bulk crystal, in VASP (2 atoms): 77 s on 16 vCPUs (AMD EPYC).", "PBEsol bands with spin–orbit coupling of a bulk crystal, in VASP (2 atoms): 180 s on 16 vCPUs (Intel Xeon).", "PBEsol relaxation of a wire, in VASP, 2 runs (13 atoms): 65 to 194 s each on 32 vCPUs (AMD EPYC).", "r²SCAN relaxation of a wire, in VASP, 2 runs (13 atoms): 145 to 595 s each on 32 vCPUs (AMD EPYC, Intel Xeon).", "r²SCAN single point of a wire, in VASP, 6 runs (13 atoms): 241 to 1,604 s each on 32 vCPUs (AMD EPYC, Intel Xeon).", "r²SCAN bands of a wire, in VASP (13 atoms): 1,794 s on 32 vCPUs (AMD EPYC).", "r²SCAN single point of a bulk crystal, in VASP (2 atoms): 27 s on 16 vCPUs (Intel Xeon).", "PBEsol bands of a wire, in VASP (13 atoms): 501 s on 32 vCPUs (Intel Xeon).", "PBEsol single point of a wire, in VASP (13 atoms): 118 s on 32 vCPUs (AMD EPYC).", "PBEsol single point of a bulk crystal, in VASP (2 atoms): 14 s on 16 vCPUs (AMD EPYC).", "RPBE bands of a wire, in VASP (13 atoms): 1,320 s on 32 vCPUs (Intel Xeon).", "RPBE single point of a wire, in VASP (13 atoms): 162 s on 32 vCPUs (AMD EPYC).", "RPBE single point of a bulk crystal, in VASP (2 atoms): 16 s on 16 vCPUs (AMD EPYC).", "PBEsol bands with spin–orbit coupling of a wire, in VASP (13 atoms): 1,115 s on 32 vCPUs (AMD EPYC)."]}